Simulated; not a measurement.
{"formula": "Cr3FeB2", "space_group": "Fmm2", "property": "relaxed structure and formation energy", "method": {"name": "r²SCAN", "program": "dft", "known_error": "On magnetic metals in our tests, it missed measured formation enthalpies by 0.08 eV per atom and volumes by 2% on average. Its competing phases and elements may have used any of our builds. Put on one zero, their energies agreed within 0.13 meV per atom in nine of ten, but about one magnetic run in fifty ended in another state."}, "notes": ["A learned potential took the relaxation's first steps, and DFT finished it. No distortion of lower symmetry was looked for, except any that an order of spins or orbitals brings, so the crystal may be unstable against one.", "The hull is built from a list of measured and predicted phases of these elements, in the same method. Most of those were relaxed by a learned potential and then loosely by DFT, which in a few left the potential's cell as it was.", "In our tests the cohesive energies of 22 transition metals missed by 0.4 eV per atom on average, and a compound carries its elements' errors in proportion.", "The states at the Fermi level are averaged over about 0.1 eV.", "A label such as Cr1 counts that element's sites, in the structure's order.", "The formation energy is relative to antiferromagnetic bcc Cr, ferromagnetic bcc Fe and α-rhombohedral B.", "Our list of phases has no other structure of this formula, so none was compared.", "r²SCAN puts the magnetic metals Cr, Fe and Co too low in energy beside many of their compounds, so one that has been made can seem unstable, most of all where that element is among its competing phases. In our tests, the formation energies of CoSb, Co₂P, Zr₂Co, HfCo₂, FeGe, FeSi and Cr₃Si lay about 0.1 to 0.2 eV per atom above measured ones, but those of Pt's alloys with Cr or Fe (CrPt₃, FePt, FePt₃ and Fe₃Pt) lay about as far below.", "r²SCAN can give a metal moments that are too large, or that the real one lacks, and can choose the wrong order."], "structure": {"cell": {"a": 4.229, "b": 7.195, "c": 7.239}, "sites": [["Cr", "4a", 0, 0, 0], ["Cr", "8c", 0, 0.1614, 0.3334], ["Fe", "4a", 0, 0, 0.6661], ["B", "8b", 0.25, 0.25, 0.0838]], "relaxed_in": "r²SCAN", "before_relaxation": {"source": "a calculated one from the Open Quantum Materials Database", "space_group": "Fmm2", "cell": {"a": 4.213, "b": 7.159, "c": 7.252}, "sites": [["Cr", "4a", 0, 0, 0], ["Cr", "8c", 0, 0.1619, 0.3396], ["Fe", "4a", 0, 0, 0.67], ["B", "8b", 0.25, 0.25, 0.0899]]}}, "values": {"formation_energy_eV_per_atom": -0.185, "energy_above_hull_meV_per_atom": 98, "cohesive_energy_eV_per_atom": 4.77, "band_gap_eV": 0.0, "states_at_fermi_level_per_eV_per_atom": 0.59, "unenhanced_sommerfeld_coefficient_mJ_per_K2_per_mol_of_atoms": 1.4, "density_g_per_cm3": 7.04, "volume_Å3_per_atom": 9.18, "magnetic_order": "ferrimagnetic", "kind_of_order_is_decided_in_this_method": true, "net_moment_μB_per_formula_unit": 1.28, "dimensions_of_bonding": 3, "is_polar": true, "nearest_neighbours_Å": {"B–B": 2.11, "Cr–B": 2.17, "Fe–B": 2.17}, "neighbours": {"Cr1": "4 B at 2.17 Å, 3 Fe (1 at 2.42 and 2 at 2.43 Å) and 8 Cr (2 at 2.68, 4 at 2.70 and 2 at 2.72 Å)", "Cr2": "4 B at 2.19 Å, 7 Cr at 2.32 to 2.72 Å and 4 Fe (1 at 2.67, 2 at 2.70 and 1 at 2.72 Å)", "Fe": "4 B at 2.17 Å and 11 Cr at 2.42 to 2.72 Å", "B": "2 B at 2.11 Å, 2 Fe at 2.17 Å and 6 Cr (2 at 2.17 and 4 at 2.19 Å)"}, "lowest_mixture_of_other_formulas": [{"formula": "CrB", "space_group": "I4_1/amd", "share_of_atoms": 0.667, "formation_energy_eV_per_atom": -0.424, "structure_is_from": "the Materials Project"}, {"formula": "Cr", "share_of_atoms": 0.167}, {"formula": "Fe", "share_of_atoms": 0.167}], "energy_above_that_mixture_meV_per_atom": 98}, "notes_on_the_results": {"notes": ["The relaxed crystal is itself among the listed phases, one from OQMD."]}, "run_times": {"relaxation_and_ground_state": ["The learned potential PET-OMat, first guess at the structure, which DFT may not use (6 atoms): 11 s on 4 vCPUs (AMD EPYC).", "r²SCAN single point, 2 runs (6 atoms, spin-polarised): 21 s (192 k-points) and 2.5 min (8×8×8 k-mesh, light settings) on 4 vCPUs (AMD EPYC).", "r²SCAN relaxation, 4 runs (spin-polarised): from 14 s (6 atoms, 9×9×9 k-mesh, 6 steps) to 18 s (12 atoms, 405 k-points, 7 steps) on 16 vCPUs, summing to 65 s.", "r²SCAN single point, 26 runs: from 9 s (6 atoms, 9×9×9 k-mesh, light settings) to 42 s (6 atoms, 12×12×12 k-mesh, spin-polarised) on 4 vCPUs (AMD EPYC), summing to 9.2 min.", "r²SCAN single point, 2 runs (12 atoms, 864 k-points, spin-polarised): 15 to 16 s each on 16 vCPUs (AMD EPYC).", "r²SCAN single point with band energies (6 atoms, 12×12×12 k-mesh, bands at 621 k-points, spin-polarised): 21 s on 16 vCPUs (AMD EPYC).", "Together these used 80 vCPU-minutes."]}}